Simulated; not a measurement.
{"formula": "CuInO2", "space_group": "R-3m", "property": "relaxed structure and ground state", "method": {"name": "B3LYP", "program": "dft", "in_general": "The crystal is relaxed with density functional theory in a plane-wave PAW code, using B3LYP, a hybrid functional that was fitted to molecules, with a fifth of exact exchange, with spin. DFT starts from a learned potential's guess (PET-MAD or PET-OMat) where that lies near the starting structure, and from the starting structure too where the guess goes far. A few collinear magnetic orders are tried wherever a moment survives, and the relaxation keeps the starting symmetry unless such an order lowers it. All this is at 0 K, for perfectly ordered crystals, without zero-point energy, spin–orbit coupling, a Hubbard U or long-range dispersion forces. Here r²SCAN relaxes each crystal first and searches its magnetic orders. B3LYP then relaxes it again on a coarser k-mesh, and its energy is corrected to the usual mesh by the change that r²SCAN shows between the two. In HSE06, where we tested it, that leaves an error of about 2 meV per atom in an insulator, and up to 20 in a metal. Where both functionals give a crystal no moments and a gap of over 0.15 eV, and r²SCAN shows that the coarser mesh displaces its structure, that is corrected in the same way."}, "structure": {"cell": {"a": 3.352, "c": 17.454}, "sites": [["Cu", "3a", 0, 0, 0], ["In", "3b", 0, 0, 0.5], ["O", "6c", 0, 0, 0.1061]], "relaxed_in": "B3LYP", "starting_structure": "a measured one from the Crystallography Open Database", "before_relaxation": {"space_group": "R-3m", "cell": {"a": 3.292, "c": 17.388}, "sites": [["Cu", "3a", 0, 0, 0], ["In", "3b", 0, 0, 0.5], ["O", "6c", 0, 0, 0.1061]]}}, "values": {"volume_Å3_per_atom": 14.16, "density_g_per_cm3": 6.17, "formation_energy_eV_per_atom": -1.319, "band_gap_eV": 1.96, "least_direct_gap_eV": 2.77, "magnetic_order": "none"}, "measured": ["Measured at an unlisted temperature: a = 3.292 Å and c = 17.388 Å (Shimode et al., Journal of Solid State Chemistry 151, 16, 2000; COD 1521924). The relaxed volume is 4.1% larger. In the measured cell, the relaxed fractional coordinates put every atom within 0.01 Å of its measured place."], "notes_on_the_results": {"notes": ["Relaxed CuInO₂: space group R-3m, 4 atoms in the primitive cell, 14.16 Å³ per atom, 6.17 g/cm³", "Neighbours: Cu has 2 O at 1.85 Å (180° apart). In has 6 O at 2.21 Å [InO₆ octahedron, angles 81 to 99°]. O has 1 Cu at 1.85 Å and 3 In at 2.21 Å. The shortest Cu–Cu distance is 3.35 Å, In–In 3.35 Å and Cu–In 3.49 Å.", "Formation energy: −1.319 eV per atom, from fcc Cu (space group Fm-3m), tetragonal In (space group I4/mmm) and O₂ molecules.", "Magnetism: no moments. No lower state with moments came from a search in r²SCAN, or from a start with high spins in B3LYP.", "r²SCAN had relaxed the crystal to 13.67 Å³ per atom.", "Band gap (B3LYP): 1.96 eV, indirect, from a point near k = (0.32, 0.37, 0.5) to Γ. The least direct gap is 2.77 eV, at Γ. On this structure r²SCAN's gap is 0.55 eV, and its least direct gap is 1.04 eV. Here k is in the reciprocal axes of the conventional cell."]}, "run_times": {"this_calculation": ["r²SCAN single point, 6 runs: from 2 s (4 atoms, 256 k-points, light settings) to 12 s (8 atoms, 128 k-points, spin-polarised, light settings) on 4 vCPUs, summing to 35 s.", "r²SCAN relaxation (4 atoms, 432 k-points, 5 steps): 41 s on 4 vCPUs (Intel Xeon).", "B3LYP single point, 5 runs (4 atoms): from 7 s (256 k-points) to 43 s (196 k-points, spin-polarised) on 16 vCPUs (AMD EPYC), summing to 1.9 min.", "PBEsol+U single point (4 atoms, 49 k-points, spin-polarised): 5 s on 4 vCPUs (Intel Xeon).", "B3LYP relaxation (4 atoms, 196 k-points, 6 steps): 53 s on 16 vCPUs (AMD EPYC).", "r²SCAN single point with band energies, 2 runs (4 atoms, 400 k-points): 3 s (bands at 27 k-points) and 7 s (bands at 214 k-points) on 4 vCPUs (Intel Xeon).", "B3LYP single point with band energies (4 atoms, 256 k-points, bands at 3 k-points): 24 s on 16 vCPUs (Intel Xeon).", "Together these used 58 vCPU-minutes."]}}